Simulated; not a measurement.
{"title": "On Cu(111) with an adatom, one Cu atom takes 1 hfac and then 1 PMe₃", "sort": "ligands on a metal's adatom", "process": "A model of a step in thermal atomic layer etching. Materials and reagents are varied systematically, so this pair needn't be a known or workable etch.", "surface": "Cu(111) with an adatom. The reacting atom is the added Cu. It starts with 3 Cu as neighbours.", "notation": "Each energy is that of its equation's right side less the left, so it's negative where energy is released. What isn't in square brackets is a gas. PMe₃ is trimethylphosphine and hfac is hexafluoroacetylacetonate.", "series": [{"series": "On a face-centred cubic metal's (111) face with an adatom, a metal atom takes 1 hfac and then 1 PMe₃", "what_changes": "the metal", "here": "Cu"}], "method": {"slab": "The slab was cut from the crystal at r²SCAN+rVV10's lattice, with 3 atomic layers, of which the lowest is held at the bulk's places. One further atom sits where the crystal would go on. For this record DFT relaxed all but the 25 held atoms of the slab's 76 (Cu₇₆), in a periodic cell of 12.59 by 12.59 Å at 60° (1.37 nm²) that is 25 Å high.", "dft": "Plane-wave PAW DFT in our DFT code, with a cutoff of 570 eV (around which the plane waves fade out), a 3×3 mesh of k-points centred on Γ, Gaussian smearing of 0.1 eV and a dipole correction. Each gas is one molecule in a box, at the same cutoff. Structures were converged on r²SCAN+rVV10's own forces, to 0.03 eV/Å unless a doubt says otherwise, by our optimiser, in which a learned potential only chooses the next point. Each energy is then a single point with a search for lower electronic states, magnetic ones included. The values in rev-vdW-DF2 and RPBE are such single points on r²SCAN+rVV10's structures, and not those methods' own minima or saddles. RPBE has no dispersion term, so can put a state that dispersion binds, as it does a large adsorbed molecule, far too high.", "search": "Each changed surface was searched with the potential PET-MAD-S 1.6, learned from r²SCAN without spin, with D3(BJ) added, in 144 relaxations from random starts, short hot dynamics and ligands placed anew. The lowest forms were then annealed and ranked again by a second learned potential, for further starts. Only forms in which every ligand is whole and bonded to the reacting atom, and no other metal atom has moved by over 1.6 Å, were counted. Each ligand also had to be no more than 0.3 Å further from the adatom than from the terrace. Molecules' shapes and spins were searched with the learned potential OrbMol-v2. DFT relaxed the lowest one or few of each, and its own lowest is given. A lower form may exist.", "crystal": "The bulk crystal is Cu in the space group Fm-3m, relaxed in r²SCAN+rVV10, with a 22×22×22 mesh of k-points."}, "known_errors": ["This sort of step hasn't been checked against measurements on surfaces.", "A search with twice the effort and another seed led DFT to a form of one of the changed surfaces over 0.1 eV lower in 11 of 46 repeated cases (by up to 1.33 eV). Those repeats were made without any deeper search. On halides, slabs with 1.5 to 2.1 times the atoms changed 12 cases' energies by 0.076 eV on average (2.1% of their mean size), and by at most 0.22. VASP, on the same structures and where it found the same total moments, changed 26 cases' energies by 0.035 eV on average (1.3% of their mean size), and by at most 0.18. A finer k-mesh changed 24 cases' energies by 0.007 eV on average (0.2% of their mean size), and by at most 0.08.", "Molecules and crystals passed our check of the changes between like cases, against measured or tabulated enthalpies, which include the vibrations that these energies lack. r²SCAN+rVV10's mean errors, with their shares of the enthalpies' mean size, were 0.17 eV (5%) for 19 sublimations of halides, 0.10 eV (9%) for 13 gaseous dimers and adducts, 0.31 eV (33%) for 9 gas reactions that each exchange two to four F for Cl (half of it from InF₃ alone) and 0.33 eV (35%) for 4 reactions that form gaseous acetylacetonates. In the first two groups its values mostly lie above the enthalpies. On r²SCAN+rVV10's structures the four shares were 4, 8, 50 and 52% in HSE06-D3(BJ); 11, 10, 39 and 46% in rev-vdW-DF2; 43, 42, 41 and 53% in RPBE; 4, 5, 35 and 24% in ωB97M-V.", "Energies are electronic ones, extrapolated to no smearing, with no zero-point, thermal or entropy terms and no spin–orbit coupling. They hold for this slab and coverage, and the slab's size wasn't varied for this case.", "These are differences between minima. No barrier was calculated, nor any decomposition of the ligands, and each gas is the one written molecule, though some would condense or form larger ones."], "values": [{"quantity": "energy to take up the last ligand", "definition": "[the surface with 1 hfac on its Cu atom] + PMe₃ → [the surface with 1 hfac and 1 PMe₃ on its Cu atom]", "eV": {"r²SCAN+rVV10": -1.75, "rev-vdW-DF2": -1.54, "RPBE": -0.35}, "agreement": "The 2 methods with dispersion agree on the sign, and span 0.21 eV, or 12% of r²SCAN+rVV10's value. RPBE, without dispersion, has the same sign as r²SCAN+rVV10."}, {"quantity": "energy for the atom to leave with its ligands", "definition": "[the surface with 1 hfac and 1 PMe₃ on its Cu atom] → [the surface without its Cu atom] + Cu(hfac)(PMe₃)", "eV": {"r²SCAN+rVV10": 2.1, "rev-vdW-DF2": 1.58, "RPBE": -0.4}, "agreement": "The 2 methods with dispersion agree on the sign, and span 0.52 eV, or 25% of r²SCAN+rVV10's value. RPBE, without dispersion, has the opposite sign to r²SCAN+rVV10."}, {"quantity": "energy of the whole removal from this site", "definition": "[the starting surface] + Hhfac + PMe₃ → [the surface without its Cu atom] + Cu(hfac)(PMe₃) + 0.5 H₂", "eV": {"r²SCAN+rVV10": -1.02, "rev-vdW-DF2": -0.89, "RPBE": -0.87}, "agreement": "The 2 methods with dispersion agree on the sign, and span 0.13 eV, or 13% of r²SCAN+rVV10's value. RPBE, without dispersion, has the same sign as r²SCAN+rVV10."}, {"quantity": "energy of the whole removal from the bulk crystal", "definition": "[one Cu atom's share of the bulk crystal] + Hhfac + PMe₃ → Cu(hfac)(PMe₃) + 0.5 H₂", "eV": {"r²SCAN+rVV10": -0.05, "rev-vdW-DF2": -0.07, "RPBE": -0.15}, "agreement": "The 2 methods with dispersion agree on the sign, and span 0.02 eV. RPBE, without dispersion, has the same sign as r²SCAN+rVV10."}], "notes": ["In the search for the surface with 1 hfac and 1 PMe₃ on its Cu atom, the learned potential met a form 0.32 eV below its own lowest, in which a ligand was no longer bonded to the reacting atom, and which DFT didn't calculate. That form was passed over, so the state may be metastable."], "states": {"about": "All of these are r²SCAN+rVV10's, unless a key names another method. An atom's number is its place in the cell, and a bonded neighbour is any atom within about 1.3 times the sum of the covalent radii. Where a molecule has no bound empty level, its LUMO is a state of its box. A d band's centre is taken from 10 eV below the Fermi level to 5 eV above. The dipole is the whole cell's, and is positive where its positive end is on top. Numbers differ from state to state. Positions are those of the reacting atom, its ligands and their bonded neighbours, or of the atoms around a vacancy, with the vacuum along +z.", "each": [{"state": "the starting surface", "formula": "Cu₇₆", "bonded_neighbours_Å": {"Cu76": "Cu64 2.35, Cu68 2.35, Cu63 2.36"}, "bonds_that_tie_it_to_the_surface_Å": {"Cu76": [2.35, 2.35, 2.36]}, "bader_charges_e": {"Cu76": 0.03}, "work_function_eV": 4.63, "d_band_centres_from_the_fermi_level_eV": {"Cu76": -1.97}, "dipole_e_Å": 0.21, "positions_Å": "Cu63 7.53 4.35 10.07; Cu64 10.09 4.35 10.07; Cu68 8.81 6.57 10.07; Cu76 8.82 5.09 11.90"}, {"state": "the surface with 1 hfac on its Cu atom", "formula": "Cu₇₆C₅HO₂F₆", "other_starts_relaxed_by_dft_lie_higher_by_eV": [0.0, 0.05, 0.09], "bonded_neighbours_Å": {"Cu76": "O77 1.92, O89 2.10, Cu64 2.37, Cu63 2.37, Cu68 2.45"}, "bonds_that_tie_it_to_the_surface_Å": {"Cu76": [2.37, 2.37, 2.45]}, "ligands'_bonds_to_metal_atoms_Å": ["hfac: O77–Cu76 1.92, O89–Cu59 2.23, O89–Cu76 2.10"], "rise_from_its_starting_place_Å": 0.01, "bader_charges_e": {"Cu76": 0.46, "O77": -1.18, "O89": -1.21, "sum over the ligands": -0.8}, "work_function_eV": 5.0, "d_band_centres_from_the_fermi_level_eV": {"Cu76": -2.01}, "dipole_e_Å": -0.13}, {"state": "the surface with 1 hfac and 1 PMe₃ on its Cu atom", "formula": "Cu₇₆PC₈H₁₀O₂F₆", "other_starts_relaxed_by_dft_lie_higher_by_eV": [0.0, 0.0, 0.03], "bonded_neighbours_Å": {"Cu76": "O89 2.06, O77 2.11, P91 2.22, Cu69 2.42, Cu65 2.46, Cu64 2.51"}, "bonds_that_tie_it_to_the_surface_Å": {"Cu76": [2.42, 2.46, 2.51]}, "ligands'_bonds_to_metal_atoms_Å": ["hfac: O77–Cu76 2.11, O89–Cu76 2.06", "PMe₃: P91–Cu76 2.22"], "rise_from_its_starting_place_Å": 0.13, "bader_charges_e": {"Cu76": 0.45, "O77": -1.2, "O89": -1.19, "P91": 1.8, "sum over the ligands": -0.62}, "work_function_eV": 4.2, "d_band_centres_from_the_fermi_level_eV": {"Cu76": -2.31}, "dipole_e_Å": 0.45, "positions_Å": "Cu64 10.08 4.35 10.11; Cu65 12.59 4.34 10.10; Cu69 11.32 6.57 10.00; Cu76 11.40 5.28 12.04; O77 12.89 6.55 12.83; C78 12.65 7.72 13.22; C79 13.89 8.51 13.68; F80 14.99 8.14 13.02; F81 13.74 9.84 13.53; F82 14.10 8.27 14.99; C83 11.41 8.35 13.37; C84 10.19 7.68 13.25; C85 8.94 8.45 13.72; F86 9.04 9.77 13.55; F87 8.75 8.23 15.04; F88 7.83 8.03 13.09; O89 9.97 6.50 12.88; H90 11.40 9.38 13.69; P91 11.65 3.62 13.50; C92 13.33 2.92 13.63; C93 11.39 4.38 15.14; C94 10.56 2.17 13.53; H95 13.43 2.31 14.53; H96 14.06 3.73 13.65; H97 13.52 2.30 12.75; H98 11.55 3.66 15.94; H99 10.38 4.78 15.19; H100 12.09 5.22 15.26; H101 9.52 2.49 13.51; H102 10.75 1.55 12.65; H103 10.74 1.57 14.43"}, {"state": "PMe₃", "formula": "PC₃H₉", "bader_charges_e": {"P1": 1.6}}, {"state": "the surface without its Cu atom", "formula": "Cu₇₅", "work_function_eV": 4.79, "dipole_e_Å": 0.0}, {"state": "Cu(hfac)(PMe₃)", "formula": "CuPC₈H₁₀O₂F₆", "bonded_neighbours_Å": {"Cu1": "O14 1.95, O2 1.96, P16 2.10"}, "bader_charges_e": {"Cu1": 0.56, "O2": -1.19, "O14": -1.19, "P16": 1.81}, "homo_lumo_gap_eV": {"r²SCAN+rVV10": 2.31}, "positions_Å": "Cu1 11.49 10.48 9.84; O2 11.40 8.95 11.06; C3 10.34 8.56 11.62; C4 10.55 7.34 12.53; F5 9.42 6.90 13.10; F6 11.41 7.65 13.52; F7 11.08 6.32 11.83; C8 9.06 9.10 11.51; C9 8.79 10.21 10.71; C10 7.34 10.74 10.65; F11 7.29 12.00 11.08; F12 6.49 10.02 11.39; F13 6.89 10.72 9.38; O14 9.58 10.87 10.00; H15 8.25 8.64 12.05; P16 13.09 11.32 8.78; C17 12.99 11.19 6.97; C18 13.37 13.11 9.03; C19 14.75 10.63 9.13; H20 12.08 11.68 6.62; H21 12.93 10.14 6.68; H22 13.86 11.64 6.49; H23 14.22 13.46 8.45; H24 13.55 13.31 10.09; H25 12.47 13.66 8.74; H26 15.52 11.12 8.53; H27 14.74 9.56 8.91; H28 14.98 10.75 10.19"}, {"state": "Hhfac", "formula": "C₅H₂O₂F₆", "bonded_neighbours_Å": {"H1": "O14 1.01"}, "bader_charges_e": {"H1": 0.65, "O14": -1.16}}, {"state": "H₂", "formula": "H₂", "bonded_neighbours_Å": {"H1": "H2 0.74"}, "bader_charges_e": {"H1": 0.0, "H2": 0.0}}]}, "run_times": ["r²SCAN+rVV10 relaxation in our DFT code, with the learned potential PET-MAD choosing the steps, 10 runs (75 to 103 atoms): 190 to 623 s each on 16 vCPUs (AMD EPYC, Intel Xeon).", "r²SCAN+rVV10 single point in our DFT code, with a search for lower electronic states, 10 runs (75 to 103 atoms): 928 to 2,345 s each on 16 vCPUs (AMD EPYC, Intel Xeon).", "rev-vdW-DF2 single point in our DFT code, with a search for lower electronic states, 4 runs (75 to 103 atoms): 453 to 640 s each on 16 vCPUs (AMD EPYC, Intel Xeon).", "RPBE single point in our DFT code, with a search for lower electronic states, 4 runs (75 to 103 atoms): 317 to 649 s each on 16 vCPUs (AMD EPYC, Intel Xeon).", "search for low forms with the learned potential PET-MAD and D3(BJ), 3 runs (75 to 103 atoms): 956 to 2,322 s each on 16 vCPUs (AMD EPYC, Intel Xeon).", "anneals by molecular dynamics, and relaxations with a learned potential, and not DFT, 3 runs (75 to 103 atoms): 102 to 118 s each on one shared H100.", "search for a molecule's low forms with the learned potential OrbMol-v2, 4 runs (2 to 28 atoms): 16 to 304 s each on 8 vCPUs (AMD EPYC).", "r²SCAN+rVV10 relaxation of a molecule in our DFT code, with the learned potential OrbMol-v2 choosing the steps, 4 runs (2 to 28 atoms): 10 to 85 s each on 16 vCPUs (AMD EPYC).", "r²SCAN+rVV10 single point of a molecule in our DFT code, with a search for lower electronic states, 2 runs (2 to 13 atoms): 37 to 38 s each on 8 vCPUs (AMD EPYC).", "rev-vdW-DF2 single point of a molecule in our DFT code, with a search for lower electronic states, 2 runs (2 to 13 atoms): 16 to 22 s each on 8 vCPUs (AMD EPYC).", "RPBE single point of a molecule in our DFT code, with a search for lower electronic states, 2 runs (2 to 13 atoms): 8 to 13 s each on 8 vCPUs (AMD EPYC).", "r²SCAN+rVV10 single point of a molecule in our DFT code, with a search for lower electronic states, 2 runs (15 to 28 atoms): 29 to 118 s each on 16 vCPUs (AMD EPYC).", "rev-vdW-DF2 single point of a molecule in our DFT code, with a search for lower electronic states, 2 runs (15 to 28 atoms): 20 to 81 s each on 16 vCPUs (AMD EPYC).", "RPBE single point of a molecule in our DFT code, with a search for lower electronic states, 2 runs (15 to 28 atoms): 13 to 52 s each on 16 vCPUs (AMD EPYC).", "r²SCAN+rVV10 single point of the bulk crystal in our DFT code, with a search for lower electronic states (1 atoms): 5 s on 16 vCPUs (AMD EPYC).", "rev-vdW-DF2 single point of the bulk crystal in our DFT code, with a search for lower electronic states (1 atoms): 6 s on 16 vCPUs (AMD EPYC).", "RPBE single point of the bulk crystal in our DFT code, with a search for lower electronic states (1 atoms): 5 s on 16 vCPUs (AMD EPYC)."]}